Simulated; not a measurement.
{"formula": "C5H7N2O3PZn", "space_group": "P2_1/c", "property": "one free layer's structure and bands, and the energy to peel it off the crystal", "method": {"name": "r²SCAN+rVV10, with HSE06 for the gap that is marked so", "program": "dft", "known_error": "In our tests its exfoliation energies lay within the wide scatter of measurements for three crystals and 35% under the one measurement for a fourth, the gaps of 11 monolayers were on average a fifth narrower than tunnelling spectra give on a substrate (which itself narrows them), and the ionisation energies of three dichalcogenides were within 0.15 eV of the usual values on a substrate, so that with the narrow gaps their affinities came out 0.4 to 0.6 eV too large, while wide-gap BN's ionisation energy was 1.5 eV too small. Those tests were all without HSE06."}, "notes": ["The layer's values leave out spin–orbit coupling.", "The shortest contact between the crystal's layers is H–H.", "The layer was relaxed with about 14 Å of vacuum between its images, keeping its symmetry, and wasn't tested for distortions or unstable vibrations. Its cell is converged to about 0.3% by its stress, with any steps made between relaxations in fixed cells.", "The space group and the ground state are the bulk crystal's, as are the sizes of the errors in the later notes, though their warnings about the method hold for the layer too.", "The remaining notes are on the crystal's structure and ground state.", "The gap in r²SCAN+rVV10 is typically 20 to 30% too narrow, by our tests."], "caution": "Some of these results are doubtful; see the notes after them.", "values": {"exfoliation_energy_meV_per_Å2": 16.5, "exfoliation_energy_meV_per_atom": 15, "layer_band_gap_eV": 3.41, "layer_gap_is_direct": true, "layer_valence_top_at": "Γ", "layer_conduction_bottom_at": "Γ", "layer_band_gap_hse06_eV": 4.21, "layer_ionisation_energy_eV": 5.0, "layer_electron_affinity_eV": 1.59, "layer_magnetic_order": "none", "layer_thickness_between_outermost_nuclei_Å": 11.27, "layer_strain_when_freed_percent": {"least": -1.1, "greatest": -0.8}, "layer_spacing_in_the_crystal_Å": 10.3, "shortest_contact_between_layers_Å": 2.34}, "structure": {"free_layer": {"layer_group_in_its_standard_setting": "p2_1/b11", "cell": {"a": 6.908, "b": 10.117, "gamma": 90.0}, "columns": ["element", "x", "y", "height_Å"], "atoms": [["Zn", 0.03, 0.843, -1.337], ["Zn", 0.47, 0.343, -1.337], ["Zn", 0.53, 0.657, 1.337], ["Zn", 0.97, 0.157, 1.337], ["C", 0.7004, 0.7748, -4.79], ["C", 0.7996, 0.2748, -4.79], ["C", 0.5347, 0.8537, -4.669], ["C", 0.9653, 0.3537, -4.669], ["C", 0.6649, 0.2803, -3.78], ["C", 0.8351, 0.7803, -3.78], ["C", 0.5119, 0.9333, -3.571], ["C", 0.9881, 0.4333, -3.571], ["C", 0.6562, 0.9349, -2.568], ["C", 0.8438, 0.4349, -2.568], ["C", 0.1562, 0.5651, 2.568], ["C", 0.3438, 0.0651, 2.568], ["C", 0.0119, 0.5667, 3.571], ["C", 0.4881, 0.0667, 3.571], ["C", 0.1649, 0.2197, 3.78], ["C", 0.3351, 0.7197, 3.78], ["C", 0.0347, 0.6463, 4.669], ["C", 0.4653, 0.1463, 4.669], ["C", 0.2004, 0.7252, 4.79], ["C", 0.2996, 0.2252, 4.79], ["P", 0.1226, 0.1514, -1.517], ["P", 0.3774, 0.6514, -1.517], ["P", 0.6226, 0.3486, 1.517], ["P", 0.8774, 0.8487, 1.517], ["O", 0.1986, 0.713, -2.16], ["O", 0.3014, 0.213, -2.16], ["O", 0.166, 0.0084, -1.092], ["O", 0.334, 0.5084, -1.092], ["O", 0.0429, 0.2328, -0.361], ["O", 0.4571, 0.7328, -0.361], ["O", 0.5429, 0.2672, 0.361], ["O", 0.9571, 0.7672, 0.361], ["O", 0.666, 0.4916, 1.092], ["O", 0.834, 0.9916, 1.092], ["O", 0.6986, 0.787, 2.16], ["O", 0.8014, 0.287, 2.16], ["N", 0.6841, 0.358, -2.691], ["N", 0.8159, 0.858, -2.691], ["N", 0.6394, 0.0154, -1.508], ["N", 0.8606, 0.5154, -1.508], ["N", 0.1394, 0.4846, 1.508], ["N", 0.3606, 0.9846, 1.508], ["N", 0.1841, 0.142, 2.691], ["N", 0.3159, 0.642, 2.691], ["H", 0.723, 0.7098, -5.634], ["H", 0.777, 0.2098, -5.634], ["H", 0.077, 0.3511, -5.43], ["H", 0.423, 0.8511, -5.43], ["H", 0.5343, 0.2212, -3.802], ["H", 0.9657, 0.7212, -3.802], ["H", 0.1153, 0.494, -3.428], ["H", 0.3847, 0.994, -3.428], ["H", 0.519, 0.6455, -2.522], ["H", 0.981, 0.1455, -2.522], ["H", 0.5105, 0.0608, -1.381], ["H", 0.9895, 0.5608, -1.381], ["H", 0.7197, 0.0024, -0.665], ["H", 0.7803, 0.5024, -0.665], ["H", 0.2197, 0.4976, 0.665], ["H", 0.2803, 0.9976, 0.665], ["H", 0.0105, 0.4392, 1.381], ["H", 0.4895, 0.9392, 1.381], ["H", 0.019, 0.8545, 2.522], ["H", 0.481, 0.3545, 2.522], ["H", 0.6153, 0.006, 3.428], ["H", 0.8847, 0.506, 3.428], ["H", 0.0343, 0.2788, 3.802], ["H", 0.4657, 0.7788, 3.802], ["H", 0.577, 0.1489, 5.43], ["H", 0.923, 0.6489, 5.43], ["H", 0.223, 0.7902, 5.634], ["H", 0.277, 0.2902, 5.634]], "relaxed_in": "r²SCAN+rVV10"}, "bulk_crystal": {"cell": {"a": 11.097, "b": 6.963, "c": 10.226, "beta": 111.78}, "sites": [["Zn", "4e", 0.1277, 0.0329, 0.2071], ["C", "4e", 0.2458, 0.6637, 0.1599], ["C", "4e", 0.3467, 0.5266, 0.1944], ["C", "4e", 0.3643, 0.6629, 0.862], ["C", "4e", 0.4562, 0.5512, 0.3127], ["C", "4e", 0.4658, 0.7096, 0.4006], ["P", "4e", 0.1494, 0.122, 0.9083], ["O", "4e", 0.0378, 0.0372, 0.7848], ["O", "4e", 0.1099, 0.165, 0.0342], ["O", "4e", 0.208, 0.199, 0.3688], ["N", "4e", 0.1412, 0.6459, 0.0405], ["N", "4e", 0.2567, 0.6817, 0.744], ["H", "4e", 0.0582, 0.7216, 0.0232], ["H", "4e", 0.1307, 0.5203, -0.012], ["H", "4e", 0.2498, -0.0146, 0.953], ["H", "4e", 0.3343, 0.096, 0.6257], ["H", "4e", 0.3655, 0.537, 0.9247], ["H", "4e", 0.4498, 0.2323, 0.0043], ["H", "4e", 0.4661, 0.5534, 0.6613]], "relaxed_in": "r²SCAN+rVV10", "starting_structure": "a measured one from the Crystallography Open Database"}}, "ground_state": {"method": "r²SCAN+rVV10", "program": "dft", "energy_above_hull_meV_per_atom": 146, "magnetic_order": "none"}, "notes_on_the_results": {"notes": ["Where the edges lie is less sure than the gap, since other valleys may come close.", "In HSE06, by the DFT code, at the same positions and without spin–orbit coupling, the layer's gap is 4.21 eV, direct or nearly so. The crystal's gap in HSE06 is 4.03 eV."]}, "run_times": {"this_property": ["r²SCAN+rVV10 single point, 9 runs (76 atoms): from 14 s to 22 s (both of those: 36 k-points) on 16 vCPUs (AMD EPYC), summing to 2.6 min.", "r²SCAN+rVV10 relaxation in a fixed cell, 5 runs (76 atoms): from 35 s (36 k-points, 8 steps) to 73 s (12 k-points, cell with vacuum, 12 steps) on 16 vCPUs (AMD EPYC), summing to 4.5 min.", "r²SCAN+rVV10 single point with band energies, 2 runs (76 atoms, 12 k-points, cell with vacuum): 30 s (bands at 10 k-points) and 45 s (bands at 29 k-points) on 16 vCPUs (AMD EPYC).", "HSE06 single point with band energies, 2 runs (76 atoms, bands at 1 k-point): 35 s (12 k-points) and 47 s (4 k-points, cell with vacuum) on 32 vCPUs (AMD EPYC).", "Together these used 3.0 vCPU-hours."]}}